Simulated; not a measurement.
{"title": "SiHSiH₃(g) + H* → SiH₂(SiH₃)*, at a surface Ge atom next to Ge on H-covered Si(001)-2×1", "sort": "insertion in a surface bond", "process": "epitaxy on Si from the vapour, or its doping, pretreatment or contamination", "equation": "SiHSiH₃(g) + H* → SiH₂(SiH₃)*", "surface": "H-covered Si(001)-2×1: rows of dimers, eight to a cell. Each dangling bond bears H. The site is the two atoms of one dimer (Ge and Ge), which each bear H. The step takes place at the first of those two atoms. In the equation, * marks a group on the surface.", "molecules": ["silylsilylene"], "series": [{"series": "insertion in a surface bond, as the reaction changes (crystal: Si; face: (001)-2×1; cover of the other sites: H; at a surface Ge atom next to Ge)", "what_changes": "the reaction", "here": "SiHSiH₃(g) + H* → SiH₂(SiH₃)*"}, {"series": "insertion in a surface bond, as the site's atoms change (reaction: SiHSiH₃(g) + H* → SiH₂(SiH₃)*; crystal: Si; face: (001)-2×1; cover of the other sites: H)", "what_changes": "the site's atoms", "here": "at a surface Ge atom next to Ge"}], "method": {"slab": "The slab has 7 atomic layers, and was built at the bulk's r²SCAN+rVV10 lattice constants. Its lowest two layers are held, as is the underside's ending of H. The top's reconstruction and cover were chosen, and weren't tested against others. For this record DFT relaxed all but the 64 held atoms of the slab's 160 (Ge₂Si₁₁₀H₄₈), in a periodic cell of 15.37 by 15.37 Å at 90° (2.36 nm²) that is 27.5 Å high.", "dft": "Plane-wave PAW DFT in our DFT code, with a cutoff of 510 eV (around which the plane waves fade out), the single k-point (0.25, 0.25), Gaussian smearing of 0.02 eV and a dipole correction. Each gas is one molecule in a box, at the same cutoff. Structures were converged on r²SCAN+rVV10's own forces, to 0.03 eV/Å unless a doubt says otherwise, by our optimiser, in which a learned potential only chooses the next point. Each energy is then a single point with a search for lower electronic states, magnetic ones included. The values in HSE06-D3(BJ), rev-vdW-DF2, RPBE and ωB97M-V are such single points on r²SCAN+rVV10's structures, and not those methods' own minima or saddles. RPBE has no dispersion term, so can put a state that dispersion binds, as it does a large adsorbed molecule, far too high.", "search": "Paths were searched with the potential PET-MAD (PET-MAD-S 1.6, learned from r²SCAN without spin), with D3(BJ) added. From 1 choice of reacting atoms it relaxed 80 poses with the bonds half made, tried to climb from 16 of them to saddles, and drove the bonds from 10 other starts, and found 7 paths, repeats included. One of the lowest paths was then tried in DFT. A lower path, or another reaction altogether, may exist. Any barrier between the gas and the path's start wasn't searched for in DFT.", "clusters": "A value “on a cluster” is the slab's in ωB97M-V, plus the named method's less ωB97M-V's on H14Ge2Si4, which is cut from each structure around the reacting atoms, with H on its 8 cut bonds. A gas is its own cluster. Those runs are our DFT code's, all-electron and scalar-relativistic, with the functionals in x2c-TZVPPall with added diffuse functions, and with no counterpoise correction. CCSD(T) is on restricted Hartree–Fock orbitals, with a frozen core and frozen natural orbitals, in x2c-TZVPPall, and MP2 adds the step to x2c-QZVPPall with diffuse functions, without extrapolating. Whatever the cluster leaves out, such as most of a molecule's binding by dispersion, stays the hybrid's. As a test of the cut, the change from r²SCAN+rVV10 to ωB97M-V in the reaction energy differs by 0.08 eV between cluster and slab, or 2% of that value.", "zero_point_terms": "They are harmonic, from the vibrations of 12 atoms at and around the reacting bonds, with all the others held. Each is for r²SCAN+rVV10's own states, and needn't suit a method whose value is between others."}, "known_errors": ["This sort of step hasn't been checked against measurements. Where 17 of our saddles' energies from the gas were set against experiments, mostly for small molecules on silicon and metals, r²SCAN+rVV10 was off by 0.38 eV on average (70% of their mean size), and too low in 16. On the same structures the error was 0.30 eV (55%) in rev-vdW-DF2, 0.28 eV (51%) in RPBE.", "In 94 random steps of this kind, a second search with two to four times the tries found a path more than 0.1 eV lower, or one with no barrier, in 6, where barriers averaged 1.0 eV. Six slower ones hadn't ended, and neither search can find a mechanism that wasn't among its routes.", "On our structures, mostly of non-metals, VASP's single points repeated 133 of r²SCAN+rVV10's barriers to 0.008 eV on average (1% of their mean size), and 159 reaction energies to 0.012 eV (1%). A finer k-mesh moved such values by under 0.01 eV on average (under 1%), and by 0.17 eV at most.", "Energies are electronic ones, extrapolated to no smearing, with no zero-point, thermal or entropy terms and no spin–orbit coupling. They hold for this slab and coverage, and the slab's size wasn't varied for this case."], "doubts": ["Some of these results are doubtful; see the notes after them."], "reacting_bonds": {"site_and_mechanism": "the Si atom enters the Ge–H bond", "bonds_to_form": ["Si161–Ge11", "Si161–H159"], "bonds_to_break": ["Ge11–H159"]}, "outcome": "No barrier was found along this path. DFT followed it downhill to the reacted state. It starts 0.10 eV below the reactants apart, with the gas's nearest atom 3.4 Å from one of the surface's.", "values": [{"quantity": "barrier from the path's start to its end", "definition": "No saddle was found, in r²SCAN+rVV10. The other methods didn't test that.", "eV": {"r²SCAN+rVV10": 0.0}}, {"quantity": "reaction energy", "definition": "The energy of the path's end less that of the reactants apart. It's negative where the step releases energy. The product is the minimum in which this path ends, and may not be the lowest.", "eV": {"r²SCAN+rVV10": -3.13, "CCSD(T) on a cluster": -3.0, "HSE06-D3(BJ)": -3.25, "rev-vdW-DF2": -2.91, "RPBE": -2.43, "ωB97M-V": -2.93}, "agreement": "The slab's 4 methods with dispersion agree on the sign, and span 0.34 eV, or 11% of r²SCAN+rVV10's value. RPBE, without dispersion, has the same sign as r²SCAN+rVV10.", "zero_point_term_to_add_eV": {"r²SCAN+rVV10": 0.12}}], "states": {"about": "All of these are r²SCAN+rVV10's, unless a key names another method. An atom's number is its place in the cell, and a bonded neighbour is any atom within about 1.3 times the sum of the covalent radii, which at a saddle can be a mere contact. Energies count from the surface before the step, with any arriving gas far away. Stiff vibrations are the harmonic ones above 1300 cm⁻¹, of the atoms around the reacting bonds alone. Bader's charges are left out where their basins were doubtful, and on a slab with covalent bonds between like atoms, where their signs can mislead. Löwdin's are on another scale, and are too positive by the electrons that their orbitals miss, as their mean shows. A slab's gap and edges are those of the whole thin slab at its k-points, surface states and underside included, so they aren't the material's own. Those points omit Γ, so they can overstate even the slab's gap, and serve only to compare states. Where a molecule has no bound empty level, its LUMO is a state of its box. The dipole is the whole cell's, and is positive where its positive end is on top.", "in_order": [{"state": "the surface before the step", "is": "a minimum", "lengths_Å": {"Ge11–H159": 1.54}, "stiff_vibrations_per_cm": [2061, 2067], "bonded_neighbours_Å": {"Ge11": "H159 1.54, Si23 2.39, Si27 2.39, Ge12 2.49", "H159": "Ge11 1.54"}, "loewdin_charges_e": {"Ge11": 0.05, "H159": -0.01, "mean of all atoms": 0.04}, "gap_eV": {"r²SCAN+rVV10": 1.99, "HSE06-D3(BJ)": 2.44}, "band_edges_from_the_vacuum_eV": {"r²SCAN+rVV10": {"highest_filled": -5.37, "lowest_empty": -3.38}, "HSE06-D3(BJ)": {"highest_filled": -5.62, "lowest_empty": -3.17}}, "dipole_e_Å": 0.21}, {"state": "the arriving gas", "is": "a molecule of Si₂H₄", "stiff_vibrations_per_cm": [2036, 2134, 2197, 2212], "bonded_neighbours_Å": {"Si161": "H166 1.52, Si162 2.36"}, "loewdin_charges_e": {"Si161": 0.19, "mean of all atoms": 0.05}, "homo_lumo_gap_eV": {"r²SCAN+rVV10": 2.18, "HSE06-D3(BJ)": 2.6}}, {"state": "the path's start", "is": "no minimum, but the point from which DFT's free relaxation began, as the potential's search placed it", "energy_eV": -0.1, "lengths_Å": {"Si161–Ge11": 4.86, "Si161–H159": 3.4, "Ge11–H159": 1.55}}, {"state": "the path's end", "is": "a minimum", "energy_eV": -3.13, "lengths_Å": {"Si161–Ge11": 2.38, "Si161–H159": 1.49, "Ge11–H159": 3.18}, "stiff_vibrations_per_cm": [2053, 2185, 2195, 2209, 2217, 2221], "bonded_neighbours_Å": {"Ge11": "Si161 2.38, Si23 2.40, Si27 2.40, Ge12 2.50", "H159": "Si161 1.49", "Si161": "H166 1.49, H159 1.49, Si162 2.35, Ge11 2.38"}, "loewdin_charges_e": {"Ge11": -0.07, "H159": -0.06, "Si161": 0.28, "mean of all atoms": 0.04}, "gap_eV": {"r²SCAN+rVV10": 1.99, "HSE06-D3(BJ)": 2.44}, "dipole_e_Å": 0.23}]}, "structures": {"about": "Positions in Å of the reacting groups and the atoms that hold them, with the vacuum along +z. The slab is periodic in its plane, so two bonded atoms may be printed a cell apart. The minima and saddles are r²SCAN+rVV10's.", "the path's start": "Ge11 8.37 7.69 15.04; Ge12 10.86 7.69 15.04; Si23 7.79 5.74 13.77; Si27 7.79 9.64 13.77; H159 7.81 7.69 16.48; Si161 7.92 7.92 19.87; Si162 9.71 7.00 21.12; H163 10.44 7.89 22.07; H164 9.41 5.72 21.82; H165 10.66 6.68 20.01; H166 8.74 9.20 19.73", "the path's end": "Ge11 8.35 7.69 15.05; Ge12 10.85 7.69 15.03; Si23 7.80 5.75 13.76; Si27 7.79 9.63 13.76; H159 6.07 7.17 17.20; Si161 7.49 7.61 17.26; Si162 8.76 6.11 18.55; H163 9.45 6.83 19.65; H164 7.90 5.05 19.14; H165 9.79 5.46 17.70; H166 7.53 8.97 17.86"}, "notes_on_the_results": {"doubts": ["The single point of the arriving gas has a force of 0.20 eV/Å, where the run that made its structure had 0.01."]}, "run_times": ["relaxations with the learned potential PET-MAD and D3(BJ) (160 atoms): 35 s on 8 vCPUs (AMD EPYC).", "search for the step's paths with the learned potential PET-MAD and D3(BJ) (166 atoms): 3,419 s on 16 vCPUs (AMD EPYC).", "r²SCAN+rVV10 relaxation in our DFT code, with the learned potential PET-MAD choosing the steps (160 atoms): 54 s on 16 vCPUs (AMD EPYC).", "r²SCAN+rVV10 single point in our DFT code, with a search for lower electronic states, 3 runs (160 to 166 atoms): 128 to 907 s each on 16 vCPUs (AMD EPYC, Intel Xeon).", "r²SCAN+rVV10 relaxation of a molecule in our DFT code, with the learned potential PET-MAD choosing the steps (6 atoms): 49 s on 8 vCPUs (AMD EPYC).", "r²SCAN+rVV10 single point of a molecule in our DFT code, with a search for lower electronic states (6 atoms): 43 s on 8 vCPUs (AMD EPYC).", "r²SCAN+rVV10 search for saddles and their ends in our DFT code, with the learned potential PET-MAD choosing the steps (166 atoms): 473 s on 16 vCPUs (AMD EPYC).", "rev-vdW-DF2 single point of a molecule in our DFT code, with a search for lower electronic states (6 atoms): 20 s on 8 vCPUs (AMD EPYC).", "RPBE single point of a molecule in our DFT code, with a search for lower electronic states (6 atoms): 13 s on 8 vCPUs (AMD EPYC).", "HSE06-D3(BJ) single point of a molecule in our DFT code, with a search for lower electronic states (6 atoms): 22 s on 8 vCPUs (AMD EPYC).", "ωB97M-V single point of a molecule in our DFT code, with a search for lower electronic states (6 atoms): 44 s on 8 vCPUs (AMD EPYC).", "rev-vdW-DF2 single point in our DFT code, with a search for lower electronic states, 2 runs (160 to 166 atoms): 64 to 107 s each on 16 vCPUs (AMD EPYC).", "RPBE single point in our DFT code, with a search for lower electronic states, 2 runs (160 to 166 atoms): 91 to 101 s each on 16 vCPUs (Intel Xeon).", "HSE06-D3(BJ) single point in our DFT code, with a search for lower electronic states, 2 runs (160 to 166 atoms): 25 to 34 s each on one H200.", "ωB97M-V single point in our DFT code, with a search for lower electronic states, 2 runs (160 to 166 atoms): 73 to 78 s each on one H200.", "r²SCAN+rVV10 force constants by finite differences in our DFT code, 2 runs (160 to 166 atoms): 383 to 2,561 s each on 16 vCPUs (AMD EPYC, Intel Xeon).", "r²SCAN+rVV10 force constants by finite differences in our DFT code (6 atoms): 69 s on 8 vCPUs (AMD EPYC).", "single points of a molecule or a capped cluster in HSE06-D3(BJ), ωB97M-V, r²SCAN+rVV10, in a triple-zeta basis, in our DFT code, 3 runs (6 to 20 atoms): 4 to 26 s each on 8 vCPUs (AMD EPYC, Intel Xeon).", "CCSD(T) of a molecule or a capped cluster in a triple-zeta basis, with MP2 in a quadruple-zeta one, in our DFT code, 2 runs (14 to 20 atoms): 52 to 171 s each on 16 vCPUs (AMD EPYC, Intel Xeon).", "CCSD(T) of a molecule or a capped cluster in a triple-zeta basis, with MP2 in a quadruple-zeta one, in our DFT code (6 atoms): 6 s on 8 vCPUs (AMD EPYC)."]}